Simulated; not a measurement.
{"formula": "Li2Ca3MgSi2N6", "space_group": "C2/m", "property": "band gap", "method": {"name": "HSE06, without phonons or spin–orbit coupling, but for the values that name the coupling", "program": "dft", "known_error": "In our tests on 150 semiconductors to which it gave 1 to 4 eV, HSE06 missed the measured gap by 0.3 eV on average, and was up to about 1 eV too narrow in ionic ones."}, "notes": ["Coordinates of k are in the reciprocal axes of the conventional cell."], "structure": {"cell": {"a": 5.923, "b": 9.778, "c": 11.719, "beta": 99.65}, "sites": [["Li", "8j", 0.1744, 0.1755, 0.5594], ["Ca", "4g", 0, 0.1823, 0], ["Ca", "8j", 0.0509, 0.3232, 0.7464], ["Mg", "4i", 0.0644, 0, 0.722], ["Si", "4i", 0.3108, 0, 0.4366], ["Si", "4i", 0.3534, 0, 0.9187], ["N", "4i", 0.3394, 0, 0.0699], ["N", "4i", 0.3942, 0, 0.5916], ["N", "8j", 0.1571, 0.1441, 0.3825], ["N", "8j", 0.2341, 0.1444, 0.8512]], "relaxed_in": "r²SCAN", "starting_structure": "a calculated one from the Open Quantum Materials Database"}, "values": {"band_gap_eV": 3.92, "gap_type": "direct", "valence_top_at": "zone-boundary point k = (0, 1, 0)", "conduction_bottom_at": "zone-boundary point k = (0, 1, 0)", "least_direct_gap_eV": 3.92, "band_gap_with_spin_orbit_eV": 3.92}, "ground_state": {"method": "r²SCAN", "program": "dft", "energy_above_hull_meV_per_atom": 0, "band_gap_eV": 3.12, "magnetic_order": "none"}, "notes_on_the_results": {"notes": ["Spin–orbit coupling doesn't change the gap in r²SCAN on this structure, and so is taken not to change HSE06's."]}, "run_times": {"this_property": ["HSE06 single point with band energies (28 atoms, 24 k-points, bands at 2 k-points): 23 s on 16 vCPUs (Intel Xeon).", "r²SCAN+SOC single point with band energies (28 atoms, 32 k-points, with a search for the band edges over many further k-points): 36 s on 16 vCPUs (Intel Xeon).", "Together these used 16 vCPU-minutes.", "Of these, the runs added for a study of the band edges with spin–orbit coupling (methods run: r²SCAN+SOC) used 9.6 vCPU-minutes.", "A calculation may also rest on runs that weren't added for it."]}}